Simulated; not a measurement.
{"formula": "C6H8Cl2CuN2", "space_group": "C2/m", "property": "effective masses", "method": {"name": "r²SCAN+rVV10 without spin–orbit coupling or phonons, as the bare bands' conductivity masses, averaged over each edge's carriers at 300 K", "program": "The DFT code and BoltzTraP2 26.3.1", "known_error": "We have no test on magnets or on bands as narrow as its electrons' and holes', whose masses depend strongly on the functional, and whose real carriers often hop as small polarons."}, "notes": ["A carrier's mass is the harmonic mean over directions.", "The distance to the next band is the least at one k-point, among the states within 0.1 eV of the edge.", "The masses are averaged over magnetic domains.", "The moments are held in their order, which a real crystal may have lost at 300 K. Another order, even of nearly the same energy, can halve or double a heavy mass.", "Values are capped at 50 mₑ. A heavier mass is only rough, and the interpolation's noise can make it far too light.", "The remaining notes are on the crystal's structure and ground state.", "r²SCAN binds monovalent Cu in halides too weakly against divalent Cu and the metal, by 0.3 to 0.5 eV for each Cu atom in our tests against measurement. So it makes the real CuCl, CuBr and CuI unstable, and halides with less Cu too stable.", "Without a U, the gap in r²SCAN+rVV10 of a compound with moments on an open d shell can be several times too narrow.", "r²SCAN+rVV10 can choose the wrong magnetic order, or give one to a crystal that really has none."], "caution": "Some of these results are doubtful; see the notes after them.", "structure": {"cell": {"a": 12.538, "b": 6.845, "c": 9.427, "beta": 105.69}, "sites": [["N", "8j", 0.0409, 0.2014, 0.3242], ["H", "8j", 0.0647, 0.3584, 0.919], ["H", "8j", 0.1199, 0.1441, 1.0138], ["H", "8j", 0.1662, 0.1813, 0.5196], ["H", "8j", 0.1804, 0.2439, 0.8814], ["Cu", "4i", 0.4574, 0, 0.6646], ["C", "8j", 0.027, 0.1031, 0.7875], ["C", "8j", 0.1019, 0.2178, 0.9077], ["C", "8j", 0.1108, 0.1007, 0.4312], ["Cl", "4i", 0.3134, 0, 0.7646], ["Cl", "4i", 0.3688, 0, 0.3742]], "relaxed_in": "r²SCAN+rVV10", "starting_structure": "a measured one from the Crystallography Open Database"}, "values": {"electron_mass_mₑ": 27, "electron_masses_by_direction_mₑ": {"along b": 10, "at 15° from [10−1]": "over 50", "along [101]": "over 50"}, "electron_density_of_states_mass_mₑ": 14, "effective_density_of_conduction_states_at_300_K_per_cm3": 1.3e+21, "distance_to_the_next_conduction_band_of_its_spin_eV": 0.0, "hole_mass_mₑ": 15, "hole_masses_by_direction_mₑ": {"along b": 5.6, "at 3° from a": "over 50", "at 3° from the normal to the ab plane": "over 50"}, "hole_density_of_states_mass_mₑ": 15, "effective_density_of_valence_states_at_300_K_per_cm3": 1.4e+21, "distance_to_the_next_valence_band_of_its_spin_eV": 0.0}, "ground_state": {"method": "r²SCAN+rVV10", "program": "dft", "energy_above_hull_meV_per_atom": 241, "magnetic_order": "antiferromagnetic"}, "notes_on_the_results": {"notes": ["Electrons: 10.2 mₑ along b, 100 at 15° from [10−1] and 190 along [101], with a harmonic mean of 26.6. Their density-of-states mass, with all bands and valleys, is 14.0 mₑ. At the edge's own wavevector, the next band of its spin lies 0.07 eV higher. Among the states within 0.1 eV of the edge, that vertical distance falls to zero.", "Holes: 5.58 mₑ along b, 92 at 3° from a and 140 at 3° from the normal to the ab plane, with a harmonic mean of 15.2. Their density-of-states mass, with all bands and valleys, is 14.6 mₑ. At the edge's own wavevector, the next band of its spin lies 0.03 eV lower. Among the states within 0.1 eV of the edge, that vertical distance falls to zero.", "The gap of these bands, 1.45 eV, is well under HSE06's, 3.30, but HSE06 can overstate the gaps of such compounds, so either may be the nearer.", "The magnetic cell is twice as large as the crystal's primitive cell. That folds the bands, so the next band can be the same one, brought from another wavevector."]}, "run_times": {"this_property": ["r²SCAN+rVV10 single point with band energies, 6 runs (76 atoms, 64 k-points, spin-polarised): from 74 s (bands at 1 k-point) to 5.5 min (bands at 320 k-points) on 16 vCPUs (AMD EPYC), summing to 21 min.", "BoltzTraP2, band interpolation and Boltzmann transport (76 atoms, 12 bands, 554 irreducible k-points): 5 s on 4 vCPUs (Intel Xeon).", "Together these used 5.6 vCPU-hours."]}}